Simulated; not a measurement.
{"formula": "Y6GeAs2S3", "space_group": "C2/m", "property": "relaxed structure and formation energy", "method": {"name": "r²SCAN", "program": "dft", "known_error": "On compounds other than oxides and halides in our tests, it missed measured formation enthalpies by 0.06 eV per atom and volumes by 1.6% on average. Its competing phases and elements may have used any of our builds. Put on one zero, their energies agreed within 0.13 meV per atom in nine of ten, but about one magnetic run in fifty ended in another state."}, "notes": ["A learned potential took the relaxation's first steps, and DFT finished it. No distortion of lower symmetry was looked for, except any that an order of spins or orbitals brings, so the crystal may be unstable against one.", "The hull is built from a list of measured and predicted phases of these elements, in the same method. Most of those were relaxed by a learned potential and then loosely by DFT, which in a few left the potential's cell as it was.", "In our tests the cohesive energies of 22 transition metals missed by 0.4 eV per atom on average, and a compound carries its elements' errors in proportion.", "The states at the Fermi level are averaged over about 0.1 eV.", "A label such as Y1 counts that element's sites, in the structure's order.", "The formation energy is relative to hcp Y (ferromagnetic in r²SCAN, unlike the real metal; the moments lower that metal by about 40 meV per Y atom), diamond Ge, black As (not its usual form) and orthorhombic S₈.", "Our list of phases has no other structure of this formula, so none was compared."], "structure": {"cell": {"a": 17.55, "b": 4.038, "c": 8.05, "beta": 102.87}, "sites": [["Y", "4i", 0.1647, 0, 0.0822], ["Y", "4i", 0.1666, 0, 0.5828], ["Y", "4i", 0.4997, 0, 0.2462], ["Ge", "2a", 0, 0, 0], ["As", "4i", 0.3328, 0, 0.6656], ["S", "2c", 0, 0, 0.5], ["S", "4i", 0.3322, 0, 0.1675]], "relaxed_in": "r²SCAN", "before_relaxation": {"source": "a calculated one from the Alexandria database", "space_group": "C2/m", "cell": {"a": 17.587, "b": 4.051, "c": 8.059, "beta": 102.89}, "sites": [["Y", "4i", 0.1653, 0, 0.0816], ["Y", "4i", 0.1665, 0, 0.5834], ["Y", "4i", 0.4994, 0, 0.2474], ["Ge", "2a", 0, 0, 0], ["As", "4i", 0.3329, 0, 0.6657], ["S", "2c", 0, 0, 0.5], ["S", "4i", 0.3322, 0, 0.1674]]}}, "values": {"formation_energy_eV_per_atom": -1.96, "energy_above_hull_meV_per_atom": 16, "cohesive_energy_eV_per_atom": 5.56, "band_gap_eV": 0.0, "states_at_fermi_level_per_eV_per_atom": 0.25, "unenhanced_sommerfeld_coefficient_mJ_per_K2_per_mol_of_atoms": 0.59, "density_g_per_cm3": 5.09, "volume_Å3_per_atom": 23.17, "magnetic_order": "none", "dimensions_of_bonding": 3, "is_polar": false, "nearest_neighbours_Å": {"Y–Ge": 2.82, "Y–As": 2.84, "Y–S": 2.85}, "neighbours": {"Y1": "1 Ge at 2.82 Å, 2 As at 2.86 Å and 3 S (2 at 2.86 and 1 at 2.87 Å)", "Y2": "3 As at 2.84 Å and 3 S at 2.85 Å [YAs₃S₃ octahedron]", "Y3": "2 Ge at 2.83 Å, 1 As at 2.87 Å and 3 S at 2.87 Å", "Ge": "6 Y (2 at 2.82 and 4 at 2.83 Å) [octahedron]", "As": "6 Y (3 at 2.84, 2 at 2.86 and 1 at 2.87 Å)", "S1 and S2": "6 Y at 2.85 to 2.87 Å"}, "shortest_distances_of_other_pairs_Å": {"Y–Y": 3.97}, "lowest_mixture_of_other_formulas": [{"formula": "Y3As2S", "space_group": "Immm", "share_of_atoms": 0.5, "formation_energy_eV_per_atom": -2.009, "structure_is_from": "Alexandria"}, {"formula": "Y3GeS2", "space_group": "Immm", "share_of_atoms": 0.5, "formation_energy_eV_per_atom": -1.944, "structure_is_by_analogy": true}], "energy_above_that_mixture_meV_per_atom": 16}, "notes_on_the_results": {"notes": ["Through its 2 As and 3 S, Y1 shares edges with 8 Y, and corners with 9 Y (Y–As/S–Y 88 to 179°). Through its 3 As and 3 S, Y2 shares edges with 12 Y, and corners with 6 Y (Y–As/S–Y 179 to 180°). Through its 1 As and 3 S, Y3 shares edges with 5 Y, and corners with 10 Y (Y–As/S–Y 88 to 180°). That count leaves out Ge.", "No lower state came from starting with parallel spins."]}, "run_times": {"relaxation_and_ground_state": ["The learned potential PET-MAD, first guess at the structure, which DFT may not use (12 atoms): 15 s on 4 vCPUs (AMD EPYC).", "r²SCAN single point, 2 runs (12 atoms): 15 s (135 k-points, light settings) and 16 s (36 k-points, spin-polarised) on 4 vCPUs.", "r²SCAN single point, 3 runs (12 atoms): from 9 s (135 k-points, spin-polarised, light settings) to 11 s (288 k-points) on 16 vCPUs (AMD EPYC), summing to 30 s.", "r²SCAN relaxation (12 atoms, 162 k-points, 4 steps): 15 s on 16 vCPUs (AMD EPYC).", "r²SCAN single point with band energies (12 atoms, 160 k-points, bands at 239 k-points): 18 s on 16 vCPUs (AMD EPYC).", "Together these used 20 vCPU-minutes."]}}